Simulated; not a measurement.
{"formula": "Hg4OF6", "space_group": "P6_3mc", "property": "band gap under pressure", "method": {"name": "r²SCAN, from cells of slightly less and more volume with the shape and atoms relaxed, at 0 K", "program": "dft", "known_error": "In our tests of r²SCAN on nine mostly stiff crystals without moments, the gap's dE/d ln V was on average 1.0 eV from the measured one and its dE/dP 7 meV per GPa, though a soft crystal's error per GPa can be many times that."}, "notes": ["The slopes leave out spin–orbit coupling, which can change them.", "The remaining notes are on the crystal's structure and ground state.", "With spin–orbit coupling a gap in r²SCAN is usually too narrow, so it needn't be nearer the real one than the gap without."], "caution": "Some of these results are doubtful; see the notes after them.", "values": {"gap_slope_with_pressure_meV_per_GPa": 0.5, "gap_slope_with_log_volume_eV": -0.05, "least_direct_gap_slope_with_log_volume_eV": -0.05, "hydrostatic_bulk_modulus_GPa": 97.2}, "structure": {"cell": {"a": 7.768, "c": 6.041}, "sites": [["Hg", "2b", "1/3", "2/3", 0], ["Hg", "6c", 0.1823, 0.8177, 0.474], ["O", "2b", "1/3", "2/3", 0.349], ["F", "6c", 0.1269, 0.8731, 0.0764], ["F", "6c", 0.4613, 0.5387, 0.7495]], "relaxed_in": "r²SCAN", "starting_structure": "a measured one from the Crystallography Open Database"}, "ground_state": {"method": "r²SCAN", "program": "dft", "energy_above_hull_meV_per_atom": 0, "band_gap_eV": 0.66, "band_gap_with_spin_orbit_eV": 0.51, "magnetic_order": "none"}, "notes_on_the_results": {"notes": ["With 2% less and more volume (steps of 0.02 in ln V), and the shape and atoms relaxed, the pressure changes by +2.04 and −1.85 GPa, which is a bulk modulus of 97.2 GPa. Each 1% of volume changes a by 0.28% and c by 0.43%.", "The r²SCAN gap changes by +1 meV when squeezed and by −1 meV when stretched, so dE/d ln V is −0.05 eV and dE/dP is 0.5 meV per GPa.", "The gap stays direct, so the least direct gap has nearly the same slope.", "A slope of under 1 eV in the volume is within the method's error, so even its sign is unsure.", "The remaining notes are on the crystal's structure and ground state.", "At its size, the gap in r²SCAN is typically 20 to 40% too narrow, by our tests, and can be under half the real one."]}, "run_times": {"this_property": ["r²SCAN relaxation in a fixed cell, 7 runs (22 atoms, 150 k-points): from 12 s (1 step) to 23 s (4 steps) on 16 vCPUs (AMD EPYC), summing to 1.9 min.", "r²SCAN single point with band energies, 3 runs (22 atoms, bands at 28 k-points): from 10 s to 14 s (both of those: 80 k-points) on 16 vCPUs (AMD EPYC), summing to 35 s.", "Together these used 40 vCPU-minutes."]}}